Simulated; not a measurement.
{"formula": "Zr2As", "space_group": "Pnma", "property": "electric field gradients and quadrupole couplings", "method": {"name": "r²SCAN", "program": "dft", "known_error": "In our tests on 74 crystals, 83 quadrupole couplings of various elements lay typically 10% from the measured ones, and within 25% four times in five, though small ones can be far off."}, "notes": ["The gradients are for atoms at rest. Vzz is the tensor's principal value of largest size. A coupling is the size of eQVzz/h, for the isotope's tabulated quadrupole moment Q (Stone, IAEA, INDC(NDS)-0833, 2021). A site's number counts its element's sites in the structure's order."], "caution": "Some of these results are doubtful; see the notes after them.", "structure": {"cell": {"a": 7.163, "b": 3.751, "c": 8.902}, "sites": [["Zr", "4c", 0.0382, 0.25, 0.1679], ["Zr", "4c", 0.1397, 0.25, 0.5606], ["As", "4c", 0.2535, 0.25, 0.8571]], "relaxed_in": "r²SCAN", "starting_structure": "a calculated one from the Alexandria database"}, "values": {"sites": {"Zr1": {"Vzz_1e21_V_per_m2": -0.86, "asymmetry": 0.58, "isotope": "91Zr", "quadrupole_coupling_size_MHz": 3.64, "highest_NQR_line_MHz": 1.03}, "Zr2": {"Vzz_1e21_V_per_m2": 1.43, "asymmetry": 0.89, "isotope": "91Zr", "quadrupole_coupling_size_MHz": 6.1, "highest_NQR_line_MHz": 1.64}, "As": {"Vzz_1e21_V_per_m2": 7.21, "asymmetry": 0.17, "Vzz_axis": "at 76° to its shortest bond (to Zr)", "isotope": "75As", "quadrupole_coupling_size_MHz": 54.2, "highest_NQR_line_MHz": 27.2}}}, "ground_state": {"method": "r²SCAN", "program": "dft", "energy_above_hull_meV_per_atom": 11, "magnetic_order": "none"}, "notes_on_the_results": {"notes": ["By Löwdin's projections, As's p orbital along the axis of Vzz holds 1.26 electrons, and the two across it 1.29 each on average. These counts move charge from anions to cations, so they compare only between sites with like neighbours, and to about 0.03 electron. In our tests an imbalance of under 0.2 electron followed the gradient poorly.", "At Zr1 and Zr2, a coarser mesh of k-points may change the gradient by up to a quarter, or by 0.04 × 10²¹ V/m² where it is small.", "Where the asymmetry is near 1, Vzz's sign and axis say little.", "The remaining notes are on the crystal's structure and ground state.", "Another structure of this formula, one built by analogy with a form of Hf₂As, in space group Pnnm, lies 9 meV per atom below the crystal."]}, "run_times": {"this_property": ["r²SCAN single point with electric field gradients (12 atoms, 840 k-points): 14 s on 16 vCPUs (AMD EPYC).", "r²SCAN single point with electric field gradients (12 atoms, 360 k-points): 33 s on 4 vCPUs (AMD EPYC).", "r²SCAN single point (12 atoms, 360 k-points): 45 s on 4 vCPUs (AMD EPYC).", "Together these used 8.9 vCPU-minutes."]}}